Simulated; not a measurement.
{"formula": "RbAu4TlP2", "space_group": "I-4", "property": "effective masses", "method": {"name": "r²SCAN+rVV10 without spin–orbit coupling or phonons, as the bare bands' conductivity masses, averaged over each edge's carriers at 300 K", "program": "The DFT code and BoltzTraP2 26.3.1", "known_error": "Without spin–orbit coupling, masses in compounds of Tl, Pb, Bi, Po or At can be far off, and in our tests on two lead chalcogenides were about four times the measured ones or more."}, "notes": ["A carrier's mass is the harmonic mean over directions.", "The distance to the next band is the least at one k-point, among the states within 0.1 eV of the edge.", "Spin–orbit coupling on its heavy atoms can change the masses markedly.", "Spin–orbit coupling splits a degenerate valence top, and can make the holes' density-of-states mass lighter.", "Coordinates of k are in the reciprocal axes of the conventional cell.", "The remaining notes are on the crystal's structure and ground state.", "Without spin–orbit coupling, a narrow gap in r²SCAN+rVV10 of a compound of Sb, Te, Hg or Tl can be too wide as well as too narrow.", "With spin–orbit coupling a gap in r²SCAN+rVV10 is usually too narrow, so it needn't be nearer the real one than the gap without."], "values": {"electron_mass_mₑ": 0.58, "electron_masses_by_direction_mₑ": {"in the ab plane": 0.62, "along c": 0.52}, "electron_density_of_states_mass_mₑ": 1.6, "effective_density_of_conduction_states_at_300_K_per_cm3": 4.9e+19, "conduction_bottom_at": "near k = (0.25, 0.32, 1)", "distance_to_the_next_conduction_band_eV": 0.68, "hole_mass_mₑ": 1.2, "hole_masses_by_direction_mₑ": {"in the ab plane": 1.3, "along c": 1.0}, "hole_density_of_states_mass_mₑ": 4.5, "effective_density_of_valence_states_at_300_K_per_cm3": 2.4e+20, "valence_top_at": "Γ", "distance_to_the_next_valence_band_eV": 0.0}, "structure": {"cell": {"a": 5.598, "c": 14.554}, "sites": [["Rb", "2a", 0, 0, 0], ["Au", "8g", 0.073, 0.2442, 0.6283], ["Tl", "2c", 0, 0.5, 0.25], ["P", "2b", 0, 0, 0.5], ["P", "2d", 0, 0.5, 0.75]], "relaxed_in": "r²SCAN+rVV10", "starting_structure": "a calculated one from the Open Quantum Materials Database"}, "ground_state": {"method": "r²SCAN+rVV10", "program": "dft", "energy_above_hull_meV_per_atom": 107, "magnetic_order": "none"}, "notes_on_the_results": {"notes": ["Two bands meet at the valence top, to within 5 meV."]}, "run_times": {"this_property": ["r²SCAN+rVV10 single point with band energies, 2 runs (8 atoms, 36 k-points): 3 s (bands at 2 k-points) and 24 s (bands at 42 k-points) on 4 vCPUs.", "r²SCAN+rVV10 single point with band energies, 5 runs (8 atoms, 36 k-points): from 9 s to 22 s (both of those: bands at 320 k-points) on 16 vCPUs, summing to 76 s.", "BoltzTraP2, band interpolation and Boltzmann transport (8 atoms, 4 bands, 811 irreducible k-points): 30 s on 4 vCPUs (AMD EPYC).", "Together these used 24 vCPU-minutes."]}}